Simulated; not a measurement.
{"formula": "SrV2O2F8", "space_group": "C2/m", "property": "electric field gradients and quadrupole couplings", "method": {"name": "r²SCAN+rVV10", "program": "dft", "known_error": "In our tests on 74 crystals, 83 quadrupole couplings of various elements lay typically 10% from the measured ones, and within 25% four times in five, though small ones can be far off."}, "notes": ["The gradients are for atoms at rest. Vzz is the tensor's principal value of largest size. A coupling is the size of eQVzz/h, for the isotope's tabulated quadrupole moment Q (Stone, IAEA, INDC(NDS)-0833, 2021). A site's number counts its element's sites in the structure's order.", "The remaining notes are on the crystal's structure and ground state.", "In our tests on thirteen oxides of pentavalent V, the gap in r²SCAN was from 13% narrower than the measured one to 30% wider, and more often wider."], "values": {"sites": {"Sr": {"Vzz_1e21_V_per_m2": 3.84, "asymmetry": 0.31, "isotope": "87Sr", "quadrupole_coupling_size_MHz": 28.3, "highest_NQR_line_MHz": 4.68}, "V": {"Vzz_1e21_V_per_m2": 1.51, "asymmetry": 0.79, "Vzz_axis": "at 84° to its shortest bond (to O)", "isotope": "51V", "quadrupole_coupling_size_MHz": 1.9, "highest_NQR_line_MHz": 0.379}, "O": {"Vzz_1e21_V_per_m2": -1.3, "asymmetry": 0.47, "isotope": "17O", "quadrupole_coupling_size_MHz": 0.805, "highest_NQR_line_MHz": 0.232}, "F1": {"Vzz_1e21_V_per_m2": 8.41, "asymmetry": 0.13}, "F2": {"Vzz_1e21_V_per_m2": 8.55, "asymmetry": 0.38}, "F3": {"Vzz_1e21_V_per_m2": 8.95, "asymmetry": 0.29}}}, "structure": {"cell": {"a": 7.466, "b": 7.638, "c": 7.207, "beta": 116.1}, "sites": [["Sr", "2a", 0, 0, 0], ["V", "4i", 0.3461, 0, 0.7369], ["O", "4i", 0.3223, 0, 0.5116], ["F", "4i", 0.0954, 0, 0.7103], ["F", "4i", 0.3801, 0, 0.0963], ["F", "8j", 0.1433, 0.2683, 0.2048]], "relaxed_in": "r²SCAN+rVV10", "starting_structure": "a guess, made by putting other elements into another crystal's structure, and relaxing or resizing it with learned potentials"}, "ground_state": {"method": "r²SCAN+rVV10", "program": "dft", "energy_above_hull_meV_per_atom": 0, "magnetic_order": "none"}, "notes_on_the_results": {"notes": ["By Löwdin's projections, V's d orbitals hold 3.08 electrons, and dxy + dx²−y² − (dxz + dyz)/2 − dz² is +0.25, with z along the axis of Vzz. These counts move charge from anions to cations, so they compare only between sites with like neighbours, and to about 0.03 electron. A positive imbalance makes Vzz more positive, but uneven p orbitals, which aren't counted, often outweigh it."]}, "run_times": {"this_property": ["r²SCAN+rVV10 single point with electric field gradients (13 atoms, 243 k-points): 8 s on 16 vCPUs (AMD EPYC).", "r²SCAN+rVV10 single point (13 atoms, 243 k-points): 11 s on 16 vCPUs (AMD EPYC).", "Together these used 5.1 vCPU-minutes."]}}